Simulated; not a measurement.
{"formula": "K3Cr2P3S12", "space_group": "P2_1/c", "property": "a calculation that gave no result", "of": "relaxed structure and ground state", "method": {"name": "SCAN", "program": "VASP 6.6.1", "in_general": "The crystal is relaxed with density functional theory in VASP, a plane-wave PAW code, using SCAN, a meta-GGA functional, with spin. DFT starts from a learned potential's guess (PET-MAD or PET-OMat) where that lies near the starting structure, and from the starting structure too where the guess goes far. A few collinear magnetic orders are tried wherever a moment survives, and the relaxation keeps the starting symmetry unless such an order lowers it. All this is at 0 K, for perfectly ordered crystals, without zero-point energy, spin–orbit coupling, a Hubbard U or long-range dispersion forces. VASP gives the energies, forces and stresses, and our own optimiser moves the atoms and the cell, with the stress corrected for the finite cutoff."}, "notes": ["Its times may leave out other runs that it had begun."], "structure": {"relaxed_in": null, "starting_structure": "a measured one from the Crystallography Open Database", "before_relaxation": {"space_group": "P2_1/c", "cell": {"a": 9.733, "b": 12.061, "c": 19.311, "beta": 112.65}, "sites": [["K", "4e", 0.2, 0.1284, 0.203], ["K", "4e", 0.279, 0.0841, 0.551], ["K", "4e", 0.29, 0.1001, 0.886], ["Cr", "4e", 0.218, 0.7272, 0.781], ["Cr", "4e", 0.2227, 0.7207, 0.6046], ["P", "4e", 0.027, 0.1618, 0.354], ["P", "4e", 0.244, 0.7408, 0.462], ["P", "4e", 0.487, 0.6349, 0.746], ["S", "4e", 0.064, 0.6675, 0.665], ["S", "4e", 0.071, 0.628, 0.067], ["S", "4e", 0.091, 0.607, 0.253], ["S", "4e", 0.103, 0.668, 0.876], ["S", "4e", 0.115, 0.609, 0.474], ["S", "4e", 0.247, 0.1703, 0.387], ["S", "4e", 0.286, 0.123, 0.722], ["S", "4e", 0.358, 0.684, 0.399], ["S", "4e", 0.381, 0.56, 0.64], ["S", "4e", 0.383, 0.679, 0.062], ["S", "4e", 0.395, 0.703, 0.233], ["S", "4e", 0.411, 0.582, 0.832]]}}, "notes_on_the_results": {"notes": ["VASP ran short of memory."]}, "run_times": {"this_calculation": ["The learned potential PET-OMat, first guess at the structure, which DFT may not use (80 atoms): 22 s on 4 vCPUs (AMD EPYC).", "VASP, SCAN single point, 8 runs (80 atoms, 4 k-points, light settings): from 39 min (spin-polarised) to 66 min on 16 vCPUs, summing to 6.5 h.", "VASP, SCAN single point (80 atoms, 12 k-points, spin-polarised): 3.9 h on 32 vCPUs (Intel Xeon).", "The learned potential PET-OMat, finite-difference Hessian to precondition DFT's relaxation, 3 runs (80 atoms): 31 to 34 s each on 4 vCPUs (AMD EPYC), summing to 98 s.", "VASP, SCAN relaxation, out of memory, 3 runs (80 atoms, 4 k-points, spin-polarised): 22 to 25 min each on 32 vCPUs, summing to 72 min.", "VASP, check of an input that wasn't run, unfinished, 5 runs: 1 to 2 s each on 32 vCPUs, summing to 7 s.", "VASP, SCAN relaxation, 2 runs (80 atoms, spin-polarised): 4.8 h (4 k-points, 3 steps) and 10 h (2 k-points, 14 steps) on 32 vCPUs (Intel Xeon).", "VASP, SCAN single point, out of memory, 3 runs (80 atoms, 12 k-points, spin-polarised): 32 to 54 min each on 32 vCPUs (AMD EPYC), summing to 2.2 h.", "VASP, SCAN single point with band energies, out of memory, 2 runs (80 atoms, 12 k-points, spin-polarised): 53 min to 2.1 h each on 32 vCPUs (AMD EPYC).", "Together these used 906 vCPU-hours."]}}